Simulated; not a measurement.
{"formula": "InGa3Sb4", "space_group": "P-43m", "property": "phonon spectrum", "method": {"name": "harmonic phonons by finite displacements in r²SCAN+rVV10", "program": "The DFT code for the forces and phonopy 4.13 for the interpolation, with our own scripts for the force constants and sums", "known_error": "In our tests of r²SCAN on insulators without moments, the highest optical frequency at Γ, without any longitudinal shift, was typically 1.3% from the measured one (91 crystals) and the entropy at 298 K 1.2% (62), with nine in ten within about 6 and 4%, but one soft polar mode was 30% too low."}, "notes": ["The force constants are from frozen waves at 4 distinct wavevectors, on a superlattice that is at least 12 Å across.", "The band gap in r²SCAN+rVV10 is too small for Born charges, so the LO–TO splitting is left out near Γ, and the top of each band of modes may be too low. So may the highest frequency, and any gap between the bands may be too wide or not be real.", "The sums over the modes are given whether or not the crystal survives to each temperature, and leave out anharmonicity and thermal expansion.", "An instability between the calculated wavevectors could be missed, as could a weak one to a uniform strain.", "The Debye temperature is that of a Debye spectrum with the same mean frequency, and can lie far from the usual one, which rests on the sound waves.", "The dispersion's lines are in the reciprocal axes of the conventional cell, and run from Γ up to the wave that doubles the primitive cell. A point with * is interpolated, which is least sure for the lowest branches, and can make a real mode imaginary. Without the LO–TO splitting, its longitudinal modes may be too low at ζ = 0, and any interpolated point is less sure.", "The values leave out spin–orbit coupling.", "The remaining notes are on the crystal's structure and ground state.", "With spin–orbit coupling a gap in r²SCAN+rVV10 is usually too narrow, so it needn't be nearer the real one than the gap without."], "caution": "Some of these results are doubtful; see the notes after them.", "values": {"has_imaginary_modes": false, "highest_frequency_cm-1": 221, "optical_frequencies_at_gamma_cm-1": [47, 47, 47, 55, 55, 55, 153, 153, 164, 184, 184, 184, 197, 197, 197, 205, 205, 205, 215, 215, 215], "frequencies_at_zone_boundary_cm-1": {"R": [38, 38, 38, 42, 42, 42, 42, 42, 147, 147, 147, 158, 182, 182, 182, 198, 203, 203, 203, 209, 209, 209, 213, 213], "X": [45, 45, 51, 51, 67, 74, 76, 76, 97, 99, 136, 142, 167, 167, 196, 196, 198, 200, 200, 203, 207, 207, 217, 221], "M": [48, 48, 52, 53, 69, 73, 73, 76, 113, 117, 117, 126, 178, 178, 187, 188, 199, 199, 203, 203, 210, 212, 212, 216]}, "dispersion_cm-1": {"(ζ, 0, 0)": {"ζ = 0": [0, 0, 0, 47, 47, 47, 55, 55, 55, 153, 153, 164, 184, 184, 184, 197, 197, 197, 205, 205, 205, 215, 215, 215], "ζ = 1/8*": [15, 15, 26, 49, 49, 50, 57, 57, 57, 148, 151, 159, 182, 182, 188, 197, 197, 198, 204, 204, 207, 214, 214, 216], "ζ = 1/4*": [29, 29, 51, 52, 52, 57, 64, 64, 64, 135, 145, 152, 177, 177, 193, 196, 196, 200, 203, 203, 211, 211, 211, 218], "ζ = 3/8*": [40, 40, 52, 52, 64, 71, 72, 72, 76, 118, 139, 145, 170, 170, 196, 196, 196, 201, 201, 202, 208, 208, 215, 220], "ζ = 1/2": [45, 45, 51, 51, 67, 74, 76, 76, 97, 99, 136, 142, 167, 167, 196, 196, 198, 200, 200, 203, 207, 207, 217, 221]}, "(ζ, ζ, 0)": {"ζ = 0": [0, 0, 0, 47, 47, 47, 55, 55, 55, 153, 153, 164, 184, 184, 184, 197, 197, 197, 205, 205, 205, 215, 215, 215], "ζ = 1/8*": [19, 22, 37, 49, 51, 53, 57, 59, 62, 145, 147, 156, 181, 184, 188, 197, 197, 198, 204, 205, 207, 213, 215, 215], "ζ = 1/4*": [34, 43, 53, 59, 60, 61, 66, 70, 76, 129, 132, 144, 173, 181, 190, 196, 196, 201, 202, 208, 209, 210, 213, 213], "ζ = 3/8*": [44, 53, 54, 59, 62, 69, 71, 78, 97, 119, 121, 135, 172, 179, 189, 193, 197, 201, 203, 206, 208, 211, 212, 214], "ζ = 1/2": [48, 48, 52, 53, 69, 73, 73, 76, 113, 117, 117, 126, 178, 178, 187, 188, 199, 199, 203, 203, 210, 212, 212, 216]}, "(ζ, ζ, ζ)": {"ζ = 0": [0, 0, 0, 47, 47, 47, 55, 55, 55, 153, 153, 164, 184, 184, 184, 197, 197, 197, 205, 205, 205, 215, 215, 215], "ζ = 1/8*": [23, 23, 47, 50, 50, 57, 58, 63, 63, 143, 143, 152, 182, 182, 188, 197, 197, 197, 203, 207, 207, 214, 214, 214], "ζ = 1/4*": [37, 37, 51, 51, 56, 67, 73, 73, 93, 130, 130, 138, 179, 179, 188, 197, 197, 199, 201, 209, 209, 210, 212, 212], "ζ = 3/8*": [40, 40, 45, 45, 48, 52, 56, 56, 130, 140, 140, 148, 180, 180, 186, 198, 201, 201, 205, 206, 209, 209, 213, 213], "ζ = 1/2": [38, 38, 38, 42, 42, 42, 42, 42, 147, 147, 147, 158, 182, 182, 182, 198, 203, 203, 203, 209, 209, 209, 213, 213]}}, "density_of_states": {"bin_width_cm-1": 20, "percent_of_modes": [0, 3, 19, 13, 1, 3, 8, 4, 7, 15, 28, 0]}, "mean_frequency_cm-1": 139, "mean_frequency_by_element_cm-1": {"In": 123, "Ga": 159, "Sb": 128}, "debye_temperature_of_the_mean_frequency_K": 266, "widest_gap_cm-1": 0, "zero_point_energy_meV_per_atom": 25.8, "vibrational_free_energy_meV_per_atom": {"50 K": 25, "100 K": 19, "200 K": -6, "298 K": -41, "600 K": -194, "1000 K": -456}, "vibrational_entropy_J_per_K_mol_atoms": {"50 K": 6.4, "100 K": 15.9, "200 K": 30.1, "298 K": 39.4, "600 K": 56.4, "1000 K": 69.1}, "isochoric_heat_capacity_J_per_K_mol_atoms": {"50 K": 9.7, "100 K": 17.6, "200 K": 22.6, "298 K": 23.8, "600 K": 24.7, "1000 K": 24.8}, "isochoric_specific_heat_at_298_K_J_per_g_K": 0.235, "mean_on_site_force_constant_N_per_m": {"In": 131, "Ga": 121, "Sb": 146}, "rms_displacement_along_one_axis_at_298_K_Å": {"In": 0.114, "Ga": 0.111, "Sb": 0.102}, "rms_displacement_along_one_axis_at_0_K_Å": {"In": 0.042, "Ga": 0.046, "Sb": 0.039}}, "structure": {"cell": {"a": 6.211}, "sites": [["In", "1a", 0, 0, 0], ["Ga", "3c", 0, 0.5, 0.5], ["Sb", "4e", 0.2583, 0.2583, 0.2583]], "relaxed_in": "r²SCAN+rVV10", "starting_structure": "an ordered model of a disordered alloy, made by putting other elements into a structure from the Materials Project or the Crystallography Open Database and relaxing it with the learned potential PET-OMat"}, "ground_state": {"method": "r²SCAN+rVV10", "program": "dft", "energy_above_hull_meV_per_atom": 14, "magnetic_order": "none"}, "notes_on_the_results": {"notes": ["With so small a gap the electrons are smeared by 0.15 eV, as a metal's are, which can put some of them across it.", "The zone's boundary is listed only where a wave doubles the cell. The softest mode there has 51% of its kinetic energy on Sb and 39% on In. In moves furthest.", "The spectrum has no gap wider than 6 cm⁻¹.", "The remaining notes are on the crystal's structure and ground state.", "In r²SCAN+rVV10, a gap as narrow as this crystal's is often half the real one, or less."]}, "run_times": {"this_property": ["r²SCAN+rVV10 single point (8 atoms, 432 k-points): 14 s on 4 vCPUs (AMD EPYC).", "r²SCAN+rVV10 single point, 14 runs: from 15 s (8 atoms, 432 k-points) to 61 s (16 atoms, 216 k-points) on 16 vCPUs (AMD EPYC), summing to 10 min.", "phonopy, phonon spectrum and thermal properties from given force constants (8 atoms): 2 s on 4 vCPUs (AMD EPYC).", "phonopy, phonon density of states from given force constants (8 atoms): 2 s on 4 vCPUs (AMD EPYC).", "phonopy, phonon dispersion from given force constants (8 atoms): 2 s on 4 vCPUs (AMD EPYC).", "Together these used 2.7 vCPU-hours."]}}